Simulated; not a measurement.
{"formula": "CdSe", "space_group": "I4/m", "property": "effective masses", "method": {"name": "r²SCAN+rVV10 without spin–orbit coupling or phonons, as the bare bands' conductivity masses, averaged over each edge's carriers at 300 K", "program": "The DFT code and BoltzTraP2 26.3.1", "known_error": "In our tests against HSE06 with spin–orbit coupling, r²SCAN's mean masses were 8% off for the electrons of 12 semiconductors and 13% off for the holes of nine, which were mostly too light."}, "notes": ["A carrier's mass is the harmonic mean over directions.", "The distance to the next band is the least at one k-point, among the states within 0.1 eV of the edge.", "The remaining notes are on the crystal's structure and ground state.", "The gap in r²SCAN+rVV10 is typically 20 to 30% too narrow, by our tests."], "caution": "The crystal's structure or ground state is in some doubt; see the notes after the results.", "values": {"electron_mass_mₑ": 0.16, "electron_masses_by_direction_mₑ": {"in the ab plane": 0.17, "along c": 0.16}, "electron_density_of_states_mass_mₑ": 0.16, "effective_density_of_conduction_states_at_300_K_per_cm3": 1.6e+18, "conduction_bottom_at": "Γ", "distance_to_the_next_conduction_band_eV": 2.15, "hole_mass_mₑ": 0.63, "hole_masses_by_direction_mₑ": {"in the ab plane": 2.4, "along c": 0.26}, "hole_density_of_states_mass_mₑ": 1.1, "effective_density_of_valence_states_at_300_K_per_cm3": 2.7e+19, "valence_top_at": "Γ", "distance_to_the_next_valence_band_eV": 0.29}, "measured": ["Measured on CdSe (wurtzite, P63mc): electron mass 0.13 m_e (300 K).", "Measured on CdSe (P63mc): electron mass 0.13 m_e (in the basal plane, perpendicular mass, used for density of states).", "Measured on CdSe (wurtzite, P63mc): electron mass 0.13 m_e (along c).", "Measured on CdSe (phase not stated): electron mass 0.13 m_e (300 K, zincblende and wurtzite not distinguished).", "Measured on CdSe (P63mc): electron mass 0.13 m_e (in the basal plane, polaron mass, B parallel to c, cyclotron resonance).", "Measured on CdSe (P63mc): electron mass 0.13 m_e (mean value).", "Measured on CdSe (P63mc): hole mass 0.6 m_e (density-of-states).", "Measured on CdSe (hexagonal, P63mc): hole mass 0.45 m_e (in the basal plane, 298 K).", "Measured on CdSe (P63mc): hole mass 1.1 m_e (along c).", "Measured on CdSe (P63mc): hole mass 0.45 m_e (in the basal plane).", "Measured on CdSe (hexagonal (C6v), P63mc): hole mass 1.1 m_e (single crystal, along c, A band).", "Measured on CdSe (P63mc): hole mass 0.6 m_e."], "structure": {"cell": {"a": 11.184, "c": 4.316}, "sites": [["Cd", "8h", 0.1218, 0.3002, 0], ["Se", "8h", 0.1083, 0.7238, 0]], "relaxed_in": "r²SCAN+rVV10", "starting_structure": "a calculated one from the Alexandria database"}, "ground_state": {"method": "r²SCAN+rVV10", "program": "dft", "energy_above_hull_meV_per_atom": 133, "magnetic_order": "none"}, "notes_on_the_results": {"notes": ["The remaining notes are on the crystal's structure and ground state.", "The crystal lies 133 meV per atom above another structure of this formula, a measured one (COD 9016056) in space group P6_3mc."]}, "run_times": {"this_property": ["r²SCAN+rVV10 single point with band energies (8 atoms, 48 k-points, bands at 34 k-points): 12 s on 4 vCPUs (Intel Xeon).", "r²SCAN+rVV10 single point with band energies, 5 runs (8 atoms, 48 k-points): from 7 s (bands at 82 k-points) to 14 s (bands at 320 k-points) on 16 vCPUs, summing to 51 s.", "BoltzTraP2, band interpolation and Boltzmann transport (8 atoms, 4 bands, 462 irreducible k-points): 11 s on 4 vCPUs (Intel Xeon).", "Together these used 15 vCPU-minutes."]}}